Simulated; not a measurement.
{"title": "Self-diffusion of Al in Ti₂AlC, by Al vacancies", "series": ["Guests in Ti₂AlC, on the Al site"], "method": "Plane-wave PAW DFT in our DFT code, in a neutral periodic cell of the ideal crystal, of fixed size, at 0 K, with no zero-point energy or spin–orbit coupling. The learned potential PET-OMat-S 1.0 proposed starting structures, and gives none of the values. r²SCAN relaxed them with quicker settings: a 2×2×2 k-mesh, a smearing of 0.2 eV, coarser grids, larger cores for a host's late metals, and plane waves that fade out around 390 eV. r²SCAN's energies are single points at those structures, on a 6×6×5 mesh (interpolated from a coarser one) with that cutoff at 390 eV and a search for lower electronic and magnetic states, and are extrapolated from a smearing of 0.1 eV to none. PBEsol, RPBE and optB86b-vdW gave single points on the coarse mesh, with spin only where r²SCAN has moments and with those structures stretched to each one's own lattice, and take r²SCAN's correction for the mesh. HSE06 did likewise at r²SCAN's lattice, for r²SCAN's lowest form and highest saddle alone, though a hybrid on so coarse a mesh is unreliable in a conductor.", "search": "The potential found 10 forms and tried 41 paths between them. r²SCAN then made 5 relaxations, screened the saddles that could matter by single points, and made 3 climbing-image elastic bands, from bent starts. No saddle's vibrations were calculated. The search allows one vacancy, within 6.1 Å of the guest, and at most one host atom on a wrong site, so it leaves out clusters of vacancies. This is diffusion through the perfect lattice, while in a real film grain boundaries are often much faster.", "definitions": "The guest is one marked atom of the host's. The migration barrier is the highest saddle of the lowest path found on which the guest can travel without end, over the defect's lowest form. The activation energy also has the cost of making the vacancy. A removed host atom joins its own pure element (hexagonal close-packed Ti; face-centred cubic Al; diamond), so energies for different sites aren't for one equilibrium. A relaxation volume is by how much the defect would swell the crystal at a fixed shape (which the bulk modulus also assumes), and directions are on the conventional cell's three axes.", "known_errors": "Against measurements, the main method's activation energies with equilibrium vacancies, taken at a pure element's chemical potential or midway between the two and not at these records' narrower limits, were 51% off on average (2.25 eV, and at worst 101% too high, for Mo in MoSi₂) for 10 cases in TiC, ZrC, NbC, NiAl, MoSi₂, TiSi₂, CoSi₂ and TiN, and 9 were too high. That misses our mark for the values. The other functionals erred alike. The cell's size and the search's limits explain a part. The rest, which wasn't tested, is probably that real samples are off stoichiometry, and diffuse by clusters of defects or along boundaries. So diffusion in a real film may be many decades faster. The barrier wasn't checked apart from the other terms. In tests, a final mesh 1.6 times as dense moved 9 barriers by 0.01 eV on average (0.4% of their size, and 0.03 eV at most), and 21 vacancies' formation energies by 0.03 eV on average (1.4% of their size, and 0.13 eV at most). Cells of twice the size moved 14 barriers by 0.09 eV on average (3.0% of their size, and 0.39 eV at most), and 12 vacancies' formation energies by 0.07 eV on average (2.3% of their size, and 0.29 eV at most). VASP in our DFT code's place moved 7 barriers by 0.01 eV on average (0.3% of their size, and 0.02 eV at most), and 4 vacancies' formation energies by 0.01 eV on average (0.3% of their size, and 0.02 eV at most). The search can miss a lower path or form. Of 53 routes that a test searched again, twice as hard and with other potentials, 4 ended with a saddle or a resting form over 0.1 eV lower, and 2 with one that much higher, by up to 23% of the barrier. ", "host": {"name": "Ti₂AlC", "structure": "layered MAX phase", "space_group": "P6_3/mmc (194)", "r²SCAN lattice constants, Å": [3.055, 3.055, 13.717], "r²SCAN bulk modulus, GPa": 147, "supercell": "128 sites, at least 12.22 Å from their images", "formation energy, eV per atom": {"r²SCAN": -0.83, "PBEsol": -0.77, "RPBE": -0.74, "optB86b-vdW": -0.77}, "r²SCAN mean Bader charges, e": {"Ti": 1.45, "Al": -0.82, "C": -2.07}}, "values": {"migration barrier, eV": {"r²SCAN": 0.87, "PBEsol": 0.85, "RPBE": 0.8, "optB86b-vdW": 0.8, "HSE06": 0.93}, "vacancy's formation energy, eV": {"against pure Al": {"r²SCAN": 3.04, "PBEsol": 3.01, "RPBE": 2.76, "optB86b-vdW": 3.0}}, "activation energy with equilibrium vacancies, eV": {"against pure Al": {"r²SCAN": 3.91, "PBEsol": 3.86, "RPBE": 3.56, "optB86b-vdW": 3.79}}, "directions": "That barrier is for travel within the (0 0 1) plane or any equivalent. No way in all three dimensions was established. A vacancy that goes further than 6.1 Å from the guest wasn't tried, and might open more directions at that barrier.", "agreement": "r²SCAN, PBEsol, RPBE and optB86b-vdW put the migration barrier from 0.80 to 0.87 eV, a spread of 8% of r²SCAN's value."}, "rates": {"about": "Each is log₁₀ of a rate in s⁻¹, as ν exp(−E/kT) with that functional's energy. ν is 3.9 THz, the frequency in a sine-shaped well of the limiting hop's r²SCAN height, length and mass. That leaves out the entropy and the number of equivalent hops, which can add two or more decades, and an error of 0.1 eV is 0.75 decades at 400 °C.", "one vacancy's passages over the highest saddle": {"100 °C": {"r²SCAN": 0.9, "PBEsol": 1.2, "RPBE": 1.8, "optB86b-vdW": 1.8}, "400 °C": {"r²SCAN": 6.1, "PBEsol": 6.3, "RPBE": 6.6, "optB86b-vdW": 6.6}, "800 °C": {"r²SCAN": 8.5, "PBEsol": 8.6, "RPBE": 8.8, "optB86b-vdW": 8.9}}}, "the lowest form, in r²SCAN": {"form": "The guest is on a site of Al, 0.01 Å from its centre. Empty site: Al (5.3 Å from the guest).", "guest's nearest atoms' distances, Å": {"Ti": [2.88, 2.88, 2.88, 2.88, 2.88, 2.88], "Al": [3.03, 3.04, 3.04, 3.06, 3.06, 3.06]}, "guest's Bader charge, e": -0.84, "guest's Bader volume, Å³": 22.4, "guest's moment, μB": 0.0, "relaxation volume, Å³": 0.1, "atoms around the guest (x y z from it, Å)": "Ti -1.53 -0.89 -2.27; Ti -1.53 -0.89 2.27; Ti -0.01 1.75 2.29; Ti -0.01 1.75 -2.29; Ti 1.52 -0.89 2.29; Ti 1.52 -0.89 -2.29; Al 1.52 2.62 0.00; Al 3.04 0.00 0.00; Al -1.53 2.63 0.00; Al 1.52 -2.65 0.00; Al -3.06 0.02 0.00; Al -1.51 -2.67 0.00"}, "the highest saddle, in r²SCAN": {"on a hop in which": "an atom of Al moves 3.11 Å", "that atom's nearest atoms' distances, Å": {"Al": [2.58, 2.94], "Ti": [2.68, 2.68, 3.05, 3.05, 3.06, 3.06]}, "guest's nearest atoms' distances, Å": {"Ti": [2.87, 2.87, 2.87, 2.87, 2.9, 2.9], "Al": [3.02, 3.03, 3.08, 3.09, 3.11]}, "guest's moment, μB": 0.0, "relaxation volume, Å³": 2.1, "atoms around the guest (x y z from it, Å)": "Ti -0.03 1.75 -2.27; Ti -0.03 1.75 2.27; Ti 1.49 -0.90 -2.28; Ti 1.49 -0.90 2.28; Ti -1.57 -0.93 -2.26; Ti -1.57 -0.93 2.26; Al 3.02 0.00 0.00; Al 1.51 2.63 0.00; Al 1.54 -2.67 0.00; Al -1.55 2.68 0.00; Al -1.32 -2.82 0.00"}, "path": {"about": "Energies here are r²SCAN's with the quicker settings, over form A, which is the lowest with the final ones. These hops can be repeated without end, and each round advances the guest by 2.65 Å along [1 -1 0] on average.", "forms": {"A": {"energy, eV": 0.0, "form": "The guest is on a site of Al, 0.01 Å from its centre. Empty site: Al (5.3 Å from the guest)."}, "B": {"energy, eV": 0.0, "form": "The guest is on a site of Al, 0.03 Å from its centre. Empty site: Al (3.1 Å from the guest)."}, "C": {"energy, eV": 0.0, "form": "The guest is on a site of Al, 0.01 Å from its centre. Empty site: Al (5.3 Å from the guest)."}}, "hops": [{"from": "A", "to": "B", "in which": "an atom of Al moves 3.11 Å", "top, eV": 0.83}, {"from": "B", "to": "C", "in which": "an atom of Al moves 3.11 Å", "top, eV": 0.83}, {"from": "C", "to": "B", "in which": "an atom of Al moves 3.11 Å", "top, eV": 0.83}, {"from": "B", "to": "B", "in which": "the guest moves 3.11 Å", "top, eV": 0.83}, {"from": "B", "to": "A", "in which": "an atom of Al moves 3.11 Å", "top, eV": 0.83}]}, "run_times": ["r²SCAN relaxation of the perfect supercell, in our DFT code (128 atoms): 74 s on 16 vCPUs (AMD EPYC).", "r²SCAN single points at the full cutoff, on the fine mesh with a search for lower electronic states, and on the coarse mesh, in our DFT code, 6 runs (127 to 128 atoms): 352 to 2,471 s each on 32 vCPUs (AMD EPYC).", "single points in PBEsol, RPBE, optB86b-vdW, in our DFT code, 3 runs (127 to 128 atoms): 167 to 806 s each on 8 vCPUs (AMD EPYC).", "relaxations of a reference crystal or molecule in each functional, in our DFT code, 8 runs (2 to 8 atoms): 4 to 49 s each on 8 vCPUs (AMD EPYC).", "a search for forms and paths with the learned potential PET-OMat-S 1.0, which only proposes structures (127 atoms): 767 s on 8 vCPUs (Intel Xeon).", "a stretch of the search for the lowest path, which is many r²SCAN relaxations and elastic bands, in our DFT code (127 atoms): 1,342 s on 16 vCPUs (AMD EPYC).", "single points in HSE06, in our DFT code (127 atoms): 44 s on one H200.", "a search for single sites' forms with the learned potential PET-OMat-S 1.0, which only proposes structures (127 atoms): 171 s on 4 vCPUs (Intel Xeon).", "r²SCAN relaxations of one site, in our DFT code (127 atoms): 98 s on 8 vCPUs (AMD EPYC)."]}